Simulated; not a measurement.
{"formula": "CoInGaO4", "space_group": "Imma", "property": "effective masses", "method": {"name": "r²SCAN+U without spin–orbit coupling or phonons, as the bare bands' conductivity masses, averaged over each edge's carriers at 300 K", "program": "The DFT code and BoltzTraP2 26.3.1", "known_error": "We have no test on magnets, whose masses depend strongly on the functional and the U."}, "notes": ["A carrier's mass is the harmonic mean over directions.", "The distance to the next band is the least at one k-point, among the states within 0.1 eV of the edge.", "Spin–orbit coupling on its heavy atoms can change the masses markedly.", "The moments are held in their order, which a real crystal may have lost at 300 K. Another order, even of nearly the same energy, can halve or double a heavy mass.", "Values are capped at 50 mₑ. A heavier mass is only rough, and the interpolation's noise can make it far too light.", "These masses can depend strongly on the U, and with the same U two codes differed by a quarter in one of our tests. Real carriers in such a crystal may hop as small polarons, which are left out.", "The remaining notes are on the crystal's structure and ground state.", "In our tests on oxides, the gap in r²SCAN with a U missed measured ones by 0.5 eV on average, and was about as often too wide as too narrow.", "r²SCAN+U can choose the wrong magnetic order, or give one to a crystal that really has none."], "values": {"electron_mass_mₑ": 0.27, "electron_masses_by_direction_mₑ": {"along c": 0.26, "along a": 0.26, "along b": 0.28}, "electron_density_of_states_mass_mₑ": 0.26, "effective_density_of_conduction_states_at_300_K_per_cm3": 3.3e+18, "distance_to_the_next_conduction_band_of_its_spin_eV": 1.39, "hole_mass_mₑ": 2.3, "hole_masses_by_direction_mₑ": {"along a": 0.87, "along b": 7.2, "along c": "over 50"}, "hole_density_of_states_mass_mₑ": 5.2, "effective_density_of_valence_states_at_300_K_per_cm3": 2.9e+20, "distance_to_the_next_valence_band_of_its_spin_eV": 0.02}, "structure": {"cell": {"a": 5.998, "b": 6.188, "c": 8.599}, "sites": [["Co", "4c", 0.25, 0.25, 0.25], ["In", "4a", 0, 0, 0], ["Ga", "4e", 0, 0.25, 0.6299], ["O", "8h", 0, 0.0053, 0.2506], ["O", "8i", 0.2498, 0.25, 0.0022]], "relaxed_in": "r²SCAN+U (U = 2.3 eV on Co)", "starting_structure": "a calculated one from the Alexandria database"}, "ground_state": {"method": "r²SCAN+U", "program": "dft", "energy_above_hull_meV_per_atom": 42, "magnetic_order": "antiferromagnetic"}, "notes_on_the_results": {"notes": ["Holes: 0.87 mₑ along a, 7.19 along b and 360 along c, with a harmonic mean of 2.32. Their density-of-states mass, with all bands and valleys, is 5.16 mₑ. At the edge's own wavevector, the next band of its spin lies 0.08 eV lower. Among the states within 0.1 eV of the edge, that vertical distance falls to about 0.02 eV.", "The magnetic cell is twice as large as the crystal's primitive cell. That folds the bands, so the next band can be the same one, brought from another wavevector."]}, "run_times": {"this_property": ["r²SCAN+U single point with band energies, 7 runs (28 atoms, 144 k-points, spin-polarised): from 26 s (bands at 1 k-point) to 90 s (bands at 249 k-points) on 16 vCPUs (AMD EPYC), summing to 7.3 min.", "BoltzTraP2, band interpolation and Boltzmann transport (28 atoms, 14 bands, 539 irreducible k-points): 18 s on 4 vCPUs (Intel Xeon).", "Together these used 2.0 vCPU-hours."]}}